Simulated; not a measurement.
{"subject": "A step of wet etching: the Ge–O bond of GeCl₂(OH)–OGeH₃, attacked in water by HCl, with 3 further water molecules", "context": "The cluster is a free molecule that stands for one site of GeO₂, with no lattice to hold it. The etchant is met in hydrochloric acid and the SC-2 clean. Clusters and etchants are crossed systematically, so this needn't be a workable etch, and one step's rate isn't a film's etch rate.", "cluster_smiles": "[OH][Ge:1]([Cl])([Cl])[O:2][GeH3]", "etchant_smiles": "[ClH:3]", "numbered_atoms": "1 is the centre, 2 leaves it, and 3 or an atom like it attacks. Protons on N, O, S and halogens are free to move, so the names are of the starting forms.", "total_charge": 0, "method": {"search": "A learned potential (OrbMol-v2), with a correction for the solvent that we fitted to DFT, searched at random for the complexes, intermediates and saddles, with protons passing directly or by way of the other molecules. It kept only paths on which the named etchant breaks the named bond, though a water may bind the centre too, and which leave the cluster's other bonds whole. So an attack by another of the molecules, on another bond or on a capping group may be faster. Most of that search ran on a quicker network that we taught to copy the potential, which then refined the lowest. All structures are closed shells, so no path by way of radicals, or of the solid's own electrons and holes, was searched.", "structures_and_vibrations": "B3LYP-D4 in PySCF, in a C-PCM continuum of water with SMD's radii (but at least 2 Å for metals), then converged the lowest candidates, followed each saddle downhill to both its ends by relaxations in short steps, and gave the vibrations, by differences of its forces. Its basis is def2-SVP on H to F, and def2-TZVP on heavier atoms without the main groups' f functions, with diffuse functions on N, chalcogens and halogens. Every structure, vibration and energy here is from DFT or beyond. ", "energies": "Final energies are single points by PySCF, in the def2-TZVPD basis with density fitting, in SMD's continuum of water at 25 °C, with SMD18's radii for Br and I and at least 2 Å for each metal. Elements past Kr have def2's scalar-relativistic core potentials, and there is no other relativity, no spin–orbit coupling and no counterpoise correction. The second continuum is C-PCM, with 1.2 times the van der Waals radii (1.32 Å for H, and at least 2.4 Å for metals) and no surface tensions. The values in a vacuum are on the same structures. There most ions with two or more negative charges don't bind their last electrons, which only the basis holds in. CCSD(T) is a composite estimate of its basis limit in a vacuum, with ωB97M-V's solvation energy added: Hartree–Fock in quadruple zeta, MP2's correlation extrapolated from triple and quadruple zeta (both by PySCF), and Psi4's DLPNO-CCSD(T) less its local MP2 in triple zeta, with its normal cut-offs, but for a tight one on pairs and looser ones on triples. The bases are jun-cc-pV(n+d)Z for H, B to F and Al to Cl, cc-pwCVnZ for the d block, and aug-cc-pwCVnZ less its highest diffuse shell for the heavier p block, with core potentials from Cu on. The d block's outer cores and the heavier p block's d shells are correlated, and other cores are frozen. On 14 small reactions of ours, the local approximation was 0.014 eV (0.6% of their mean size) from canonical CCSD(T) on average, and at most 0.04 eV (3%), and bound every complex a little too weakly.", "charges_and_bond_orders": "Charges, Wiberg's bond orders (both in intrinsic atomic orbitals) and frontier levels are ωB97M-V's in SMD. Atoms are numbered by their lines in that point's own structure, and angles are in degrees.", "free_energies": "A free energy adds to each method's energy the zero-point and thermal terms of a rigid rotor and harmonic oscillator, with Grimme's free-rotor entropy for soft modes, at 1 mol/L. Each state is the lowest arrangement that was found for it, with no symmetry number or entropy of conformers, so values are for one bond. Changes of conformer and of hydrogen bonds, the moves of protons away from an intermediate's centre or within the reactants' and products' complexes, and a metal's uptake of water are all taken to be fast.", "barriers_and_rates": "The barrier is the largest rise in free energy along the path, from the separate reactants, their complex, or any intermediate that is reached before that rise's top. B3LYP-D4, with estimated thermal terms, judges which minima off the path are so reached. But where such a minimum seemed deep enough to raise the barrier, and its way in lay within about 30 kJ/mol of that top, ωB97M-V at 25 °C settles it for all methods. Every method's barrier is along the path that is lowest by ωB97M-V, which needn't be its own lowest. Rates are Eyring's, with no tunnelling or recrossing. The continuum is that of pure water at 25 °C at every temperature, which is a rough stand-in for a hot or concentrated bath, and its own entropy is counted in the energy. Bringing molecules together costs a gas's entropy here, so a barrier from the separate reactants probably grows too fast with temperature, by roughly 15 kJ/mol in 100 K, and these rates give no reliable activation energy."}, "known_errors": "These calculations missed their check against measurements, in every method. On 31 measured rates of molecules in water, ωB97M-V's barriers are 13 kJ/mol (17%) off on average, which is over a hundredfold in rate. It orders 49 of 53 clearly different pairs of molecules' rates rightly, but its differences are about as far off as the measured ones are large. Against 19 etch rates of Si, Ge and their compounds, each taken as one site's barrier, it's 27 kJ/mol (30%) off, and orders only 16 of 21 clear pairs rightly, so it doesn't predict selectivities. Its 22 activation energies are 30 kJ/mol (51%) too low on average. No molecule tested an oxidation, fluoride's attack on Si, or any bond of Si or Ge but Si–O, and nothing tested HfO₂, ZrO₂, a low-k film or any III–V compound but AlN. In our own tests, three new searches in place of the one, with an earlier and less thorough way of following them up, moved 102 barriers by 4 kJ/mol (6%) on average, 13 of them by over 10, and by at most 26. Converging and vibrating the structures again in a triple-zeta basis on every atom moved 21 smaller cases' barriers by 1.2 kJ/mol (1.4%) on average, and by at most 4. The forces leave out the grid's response. Adding it, on a finer grid, moved 34 structures' free energies by 0.3 kJ/mol on average (0.4% of a typical barrier), and by at most 3.", "separate_reactants": {"about": "The zero of every level is the cluster alone at 1 mol/L, and the etchant together with its waters at 1 mol/L, each in the continuum. That leaves out the coming together of Cl⁻ and H₃O⁺ from a dilute bath, whose free energy is +22 kJ/mol by ωB97M-V at 1 mol/L, from three waters round each.", "cluster": {"centre": "Ge2", "centre's_charge": 1.45, "centre's_neighbours": [{"atoms": "Ge2–O5", "group": "O(Ge), which leaves", "length_ang": 1.736, "bond_order": 0.85, "charge": -0.92, "hydrogen_bonds_accepted": 0}, {"atoms": "Ge2–O1", "group": "OH", "length_ang": 1.766, "bond_order": 0.8, "charge": -0.84, "hydrogen_bonds_accepted": 0, "angle_from_the_leaving_atom": 105}, {"atoms": "Ge2–Cl3", "group": "Cl", "length_ang": 2.168, "bond_order": 0.84, "charge": -0.33, "hydrogen_bonds_accepted": 0, "angle_from_the_leaving_atom": 112}, {"atoms": "Ge2–Cl4", "group": "Cl", "length_ang": 2.168, "bond_order": 0.84, "charge": -0.33, "hydrogen_bonds_accepted": 0, "angle_from_the_leaving_atom": 112}], "highest_filled_eV": -11.088, "lowest_empty_eV": 0.203, "imaginary_modes_counted_as_real_per_cm": ["27i"]}, "etchant_with_its_waters": {"molecules": "Cl⁻ + H₃O⁺ + 2 H₂O", "highest_filled_eV": -9.665}}, "mechanism": "associative: the centre takes a new group, and the bond breaks afterwards", "lowest_path_found": [{"point": "the reactants' complex", "molecules": "Ge₂H₄O₂Cl₂ + Cl⁻ + H₃O⁺ + 2 H₂O", "free_energy_at_25_C_kJ_per_mol": {"ωB97M-V": 12.5, "PBE0-D3(BJ)": 9.2, "r²SCAN-D4": 10.7, "LC-ωPBE-D3(BJ)": 12.4, "ωB97M-V in C-PCM": 16.9}, "energy_without_thermal_terms_by_ωB97M-V_kJ_per_mol": -45.6, "centre": "Ge2", "centre's_charge": 1.44, "centre's_neighbours": [{"atoms": "Ge2–O5", "group": "O(Ge), which leaves", "length_ang": 1.761, "bond_order": 0.77, "charge": -0.89, "hydrogen_bonds_accepted": 1}, {"atoms": "Ge2–O1", "group": "OH", "length_ang": 1.752, "bond_order": 0.84, "charge": -0.85, "hydrogen_bonds_accepted": 0, "angle_from_the_leaving_atom": 111}, {"atoms": "Ge2–Cl3", "group": "Cl", "length_ang": 2.158, "bond_order": 0.87, "charge": -0.31, "hydrogen_bonds_accepted": 0, "angle_from_the_leaving_atom": 109}, {"atoms": "Ge2–Cl4", "group": "Cl", "length_ang": 2.162, "bond_order": 0.86, "charge": -0.32, "hydrogen_bonds_accepted": 0, "angle_from_the_leaving_atom": 109}]}, {"point": "saddle 1", "what": "Between the two ends of its descents, Ge2–Cl7 forms.", "unstable_mode_per_cm": "81i", "that_mode_mostly_changes": ["Ge2–Cl7"], "free_energy_at_25_C_kJ_per_mol": {"ωB97M-V": 29.8, "PBE0-D3(BJ)": 31.8, "r²SCAN-D4": 31.7, "LC-ωPBE-D3(BJ)": 34.5, "ωB97M-V in C-PCM": 33.9}, "energy_without_thermal_terms_by_ωB97M-V_kJ_per_mol": -37.2, "centre": "Ge2", "centre's_charge": 1.36, "centre's_neighbours": [{"atoms": "Ge2–O5", "group": "O(Ge), which leaves", "length_ang": 1.772, "bond_order": 0.76, "charge": -0.89, "hydrogen_bonds_accepted": 1}, {"atoms": "Ge2–O1", "group": "OH", "length_ang": 1.79, "bond_order": 0.76, "charge": -0.81, "hydrogen_bonds_accepted": 1, "angle_from_the_leaving_atom": 120}, {"atoms": "Ge2–Cl3", "group": "Cl", "length_ang": 2.222, "bond_order": 0.76, "charge": -0.4, "hydrogen_bonds_accepted": 0, "angle_from_the_leaving_atom": 98}, {"atoms": "Ge2–Cl4", "group": "Cl", "length_ang": 2.173, "bond_order": 0.85, "charge": -0.31, "hydrogen_bonds_accepted": 0, "angle_from_the_leaving_atom": 117}, {"atoms": "Ge2–Cl7", "group": "Cl", "length_ang": 2.77, "bond_order": 0.27, "charge": -0.65, "hydrogen_bonds_accepted": 1, "angle_from_the_leaving_atom": 84}]}, {"point": "intermediate 1", "what": "an adduct", "molecules": "Ge₂H₄O₂Cl₃⁻ + H₃O⁺ + 2 H₂O", "free_energy_at_25_C_kJ_per_mol": {"ωB97M-V": 27.0, "PBE0-D3(BJ)": 28.0, "r²SCAN-D4": 27.2, "LC-ωPBE-D3(BJ)": 31.5, "ωB97M-V in C-PCM": 31.3}, "energy_without_thermal_terms_by_ωB97M-V_kJ_per_mol": -38.3, "centre": "Ge2", "centre's_charge": 1.33, "centre's_neighbours": [{"atoms": "Ge2–O5", "group": "O(Ge), which leaves", "length_ang": 1.789, "bond_order": 0.72, "charge": -0.89, "hydrogen_bonds_accepted": 1}, {"atoms": "Ge2–O1", "group": "OH", "length_ang": 1.805, "bond_order": 0.73, "charge": -0.81, "hydrogen_bonds_accepted": 1, "angle_from_the_leaving_atom": 121}, {"atoms": "Ge2–Cl3", "group": "Cl", "length_ang": 2.275, "bond_order": 0.69, "charge": -0.45, "hydrogen_bonds_accepted": 0, "angle_from_the_leaving_atom": 93}, {"atoms": "Ge2–Cl4", "group": "Cl", "length_ang": 2.195, "bond_order": 0.82, "charge": -0.33, "hydrogen_bonds_accepted": 0, "angle_from_the_leaving_atom": 118}, {"atoms": "Ge2–Cl7", "group": "Cl", "length_ang": 2.496, "bond_order": 0.46, "charge": -0.54, "hydrogen_bonds_accepted": 1, "angle_from_the_leaving_atom": 88}]}, {"point": "saddle 2", "what": "Between the two ends of its descents, H15 moves from O10 to O5.", "unstable_mode_per_cm": "578i", "that_mode_mostly_changes": ["O10–H15", "O5–H15"], "free_energy_at_25_C_kJ_per_mol": {"ωB97M-V": 26.3, "PBE0-D3(BJ)": 27.0, "r²SCAN-D4": 25.4, "LC-ωPBE-D3(BJ)": 28.5, "ωB97M-V in C-PCM": 25.2}, "energy_without_thermal_terms_by_ωB97M-V_kJ_per_mol": -22.3, "note": "By ωB97M-V, with the thermal terms, it lies under a neighbouring minimum, and so is no barrier from that side.", "centre": "Ge2", "centre's_charge": 1.28, "centre's_neighbours": [{"atoms": "Ge2–O5", "group": "OH(Ge), which leaves", "length_ang": 1.904, "bond_order": 0.53, "charge": -0.83, "hydrogen_bonds_accepted": 0}, {"atoms": "Ge2–O1", "group": "OH", "length_ang": 1.805, "bond_order": 0.72, "charge": -0.82, "hydrogen_bonds_accepted": 1, "angle_from_the_leaving_atom": 88}, {"atoms": "Ge2–Cl3", "group": "Cl", "length_ang": 2.357, "bond_order": 0.61, "charge": -0.49, "hydrogen_bonds_accepted": 0, "angle_from_the_leaving_atom": 177}, {"atoms": "Ge2–Cl4", "group": "Cl", "length_ang": 2.21, "bond_order": 0.79, "charge": -0.34, "hydrogen_bonds_accepted": 0, "angle_from_the_leaving_atom": 91}, {"atoms": "Ge2–Cl7", "group": "Cl", "length_ang": 2.209, "bond_order": 0.79, "charge": -0.36, "hydrogen_bonds_accepted": 0, "angle_from_the_leaving_atom": 91}], "other_changing_bonds": [{"atoms": "O5–H15", "length_ang": 1.197, "bond_order": 0.43}, {"atoms": "O10–H15", "length_ang": 1.223, "bond_order": 0.41}]}, {"point": "intermediate 2", "what": "an adduct", "molecules": "Ge₂H₅O₂Cl₃ + 3 H₂O", "free_energy_at_25_C_kJ_per_mol": {"ωB97M-V": 25.1, "PBE0-D3(BJ)": 30.5, "r²SCAN-D4": 31.8, "LC-ωPBE-D3(BJ)": 29.7, "ωB97M-V in C-PCM": 20.6}, "energy_without_thermal_terms_by_ωB97M-V_kJ_per_mol": -31.7, "centre": "Ge2", "centre's_charge": 1.28, "centre's_neighbours": [{"atoms": "Ge2–O5", "group": "OH(Ge), which leaves", "length_ang": 1.963, "bond_order": 0.45, "charge": -0.78, "hydrogen_bonds_accepted": 0}, {"atoms": "Ge2–O1", "group": "OH", "length_ang": 1.798, "bond_order": 0.73, "charge": -0.81, "hydrogen_bonds_accepted": 1, "angle_from_the_leaving_atom": 86}, {"atoms": "Ge2–Cl3", "group": "Cl", "length_ang": 2.315, "bond_order": 0.66, "charge": -0.46, "hydrogen_bonds_accepted": 0, "angle_from_the_leaving_atom": 177}, {"atoms": "Ge2–Cl4", "group": "Cl", "length_ang": 2.196, "bond_order": 0.81, "charge": -0.34, "hydrogen_bonds_accepted": 0, "angle_from_the_leaving_atom": 88}, {"atoms": "Ge2–Cl7", "group": "Cl", "length_ang": 2.198, "bond_order": 0.8, "charge": -0.33, "hydrogen_bonds_accepted": 0, "angle_from_the_leaving_atom": 88}]}, {"point": "saddle 3", "what": "Between the two ends of its descents, Ge2–O5 breaks.", "unstable_mode_per_cm": "33i", "that_mode_mostly_changes": ["Ge2–O5"], "free_energy_at_25_C_kJ_per_mol": {"ωB97M-V": 38.2, "PBE0-D3(BJ)": 44.6, "r²SCAN-D4": 46.7, "LC-ωPBE-D3(BJ)": 44.1, "ωB97M-V in C-PCM": 34.0}, "energy_without_thermal_terms_by_ωB97M-V_kJ_per_mol": -18.6, "centre": "Ge2", "centre's_charge": 1.25, "centre's_neighbours": [{"atoms": "Ge2–O5", "group": "OH(Ge), which leaves", "length_ang": 2.563, "bond_order": 0.14, "charge": -0.81, "hydrogen_bonds_accepted": 1}, {"atoms": "Ge2–O1", "group": "OH", "length_ang": 1.755, "bond_order": 0.84, "charge": -0.84, "hydrogen_bonds_accepted": 0, "angle_from_the_leaving_atom": 81}, {"atoms": "Ge2–Cl3", "group": "Cl", "length_ang": 2.169, "bond_order": 0.85, "charge": -0.3, "hydrogen_bonds_accepted": 0, "angle_from_the_leaving_atom": 81}, {"atoms": "Ge2–Cl4", "group": "Cl", "length_ang": 2.166, "bond_order": 0.85, "charge": -0.3, "hydrogen_bonds_accepted": 0, "angle_from_the_leaving_atom": 79}, {"atoms": "Ge2–Cl7", "group": "Cl", "length_ang": 2.205, "bond_order": 0.8, "charge": -0.37, "hydrogen_bonds_accepted": 0, "angle_from_the_leaving_atom": 178}]}, {"point": "the products' complex", "molecules": "GeHOCl₃ + GeH₄O + 3 H₂O", "free_energy_at_25_C_kJ_per_mol": {"ωB97M-V": 25.6, "PBE0-D3(BJ)": 23.0, "r²SCAN-D4": 29.4, "LC-ωPBE-D3(BJ)": 24.2, "ωB97M-V in C-PCM": 23.1}, "energy_without_thermal_terms_by_ωB97M-V_kJ_per_mol": -22.2, "centre": "Ge2", "centre's_charge": 1.25, "centre's_neighbours": [{"atoms": "Ge2–O5", "group": "OH(Ge), which leaves", "length_ang": 3.607, "bond_order": 0, "charge": -0.84, "hydrogen_bonds_accepted": 1}, {"atoms": "Ge2–O1", "group": "OH", "length_ang": 1.747, "bond_order": 0.84, "charge": -0.84, "hydrogen_bonds_accepted": 1}, {"atoms": "Ge2–Cl3", "group": "Cl", "length_ang": 2.157, "bond_order": 0.87, "charge": -0.3, "hydrogen_bonds_accepted": 0}, {"atoms": "Ge2–Cl4", "group": "Cl", "length_ang": 2.156, "bond_order": 0.87, "charge": -0.3, "hydrogen_bonds_accepted": 0}, {"atoms": "Ge2–Cl7", "group": "Cl", "length_ang": 2.149, "bond_order": 0.9, "charge": -0.29, "hydrogen_bonds_accepted": 0}]}], "barrier": {"at_25_C_kJ_per_mol": {"ωB97M-V": 38.2, "PBE0-D3(BJ)": 44.6, "r²SCAN-D4": 46.7, "LC-ωPBE-D3(BJ)": 44.1, "ωB97M-V in C-PCM": 34.0}, "range_over_the_methods_kJ_per_mol": 12.7, "that_range_as_percent_of_ωB97M-V's_barrier": 33, "by_ωB97M-V_it_runs": "from the separate reactants to saddle 3", "its_parts_by_ωB97M-V_kJ_per_mol": {"energy_in_a_vacuum": -93.8, "the_continuum": 75.3, "zero_point_energy": 6.3, "thermal_enthalpy": 3.8, "minus_T_times_entropy": 46.7}, "the_same_rise_by_the_structures'_B3LYP-D4_kJ_per_mol": 38.7}, "rates": [{"celsius": 25, "barrier_by_ωB97M-V_kJ_per_mol": 38.2, "log10_of_the_rate_per_second_with_1_mol_per_L_of_etchant_with_its_parts_together": {"ωB97M-V": 6.1, "PBE0-D3(BJ)": 5.0, "r²SCAN-D4": 4.6, "LC-ωPBE-D3(BJ)": 5.1, "ωB97M-V in C-PCM": 6.8}}, {"celsius": 80, "barrier_by_ωB97M-V_kJ_per_mol": 47.5, "log10_of_the_rate_per_second_with_1_mol_per_L_of_etchant_with_its_parts_together": {"ωB97M-V": 5.8, "PBE0-D3(BJ)": 4.9, "r²SCAN-D4": 4.6, "LC-ωPBE-D3(BJ)": 5.0, "ωB97M-V in C-PCM": 6.3}}], "net_reaction": {"about": "That bond's reaction with the neutral reagent, between separate molecules in the continuum with no explicit water, each at 1 mol/L but for water, which is pure. Against eight measured equilibria, ωB97M-V's net reactions are 28 kJ/mol (109%) too favourable for the four in which HF replaces a borate's OH, and 6 (47%) off on average for the rest.", "smiles": "Cl + [OH][Ge]([Cl])([Cl])[O][GeH3] >> [OH][GeH3] + [OH][Ge]([Cl])([Cl])[Cl]", "free_energy_at_25_C_kJ_per_mol": {"ωB97M-V": -19.1, "PBE0-D3(BJ)": -23.9, "r²SCAN-D4": -19.7, "LC-ωPBE-D3(BJ)": -16.8, "CCSD(T)": -17.0, "ωB97M-V in C-PCM": -14.3}, "energy_without_thermal_terms_by_ωB97M-V_kJ_per_mol": -16.2}, "other_saddles_or_held_points": {"about": "These are the structures' own B3LYP-D4 energies, with no thermal terms, above the reactants' complex. None is on the paths above.", "list": [{"between": ["intermediate 2", "an adduct"], "is_a_saddle": true, "energy_kJ_per_mol": 46.2, "changing_bonds_ang": ["Ge–O 3.00"]}, {"between": ["the reactants' complex", "intermediate 2"], "is_a_saddle": true, "energy_kJ_per_mol": 46.5, "changing_bonds_ang": ["Ge–Cl 2.93", "O–H 1.52", "O–H 1.03", "O–H 1.10", "O–H 1.36"]}, {"between": ["the products' complex", "an adduct"], "is_a_saddle": true, "energy_kJ_per_mol": 52.6, "changing_bonds_ang": ["Ge–O 2.65"]}, {"between": ["an adduct", "an adduct"], "is_a_saddle": true, "energy_kJ_per_mol": 56.3, "changing_bonds_ang": ["O–H 1.28", "O–H 1.15"]}, {"between": ["the products' complex", "an adduct"], "is_a_saddle": true, "energy_kJ_per_mol": 57.9, "changing_bonds_ang": ["Ge–O 2.57", "O–H 1.44", "O–H 1.06"]}]}, "starts_in_the_search": 9824, "series": ["Ge–OGeH₃, with OH or Cl on the centre, in which what changes is the number of Cl groups on the centre", "GeCl₂(OH)–OGeH₃ with each etchant"], "structures_ang": {"the separate cluster": ["O 2.680 0.138 0.016", "Ge 1.029 0.119 -0.609", "Cl 0.608 1.936 -1.713", "Cl 0.748 -1.526 -1.992", "O 0.010 -0.037 0.787", "Ge -1.814 -0.193 1.002", "H 3.353 0.245 -0.679", "H -2.238 -1.447 0.227", "H -1.949 -0.330 2.520", "H -2.428 1.096 0.440"], "the reactants' complex": ["O -0.868 -0.947 -1.924", "Ge 0.095 -1.875 -0.793", "Cl 1.099 -3.399 -1.942", "Cl -1.125 -2.846 0.705", "O 1.297 -0.868 0.010", "Ge 2.932 -1.317 0.776", "Cl -3.237 0.748 -0.959", "O 0.359 1.462 0.743", "O -0.702 2.563 -1.304", "O -1.843 0.777 1.834", "H -2.404 0.746 1.019", "H 3.907 -1.457 -0.397", "H 2.694 -2.627 1.534", "H 3.201 -0.108 1.673", "H -1.627 -0.435 -1.528", "H 0.769 0.586 0.454", "H 0.015 1.929 -0.111", "H -0.267 2.329 -2.140", "H -1.558 2.068 -1.311", "H -2.242 1.461 2.396", "H -0.497 1.211 1.265"], "saddle 1": ["O -1.766 1.514 -0.091", "Ge -1.709 -0.043 0.790", "Cl -3.285 -1.003 -0.448", "Cl -2.666 -0.162 2.736", "O -0.407 -1.202 0.469", "Ge 0.721 -2.056 1.664", "Cl 0.275 1.396 2.080", "O -0.780 1.206 -2.674", "O 2.360 1.259 -0.269", "O 0.943 -0.361 -1.632", "H -1.124 2.115 0.335", "H 2.095 -1.410 1.473", "H 0.672 -3.510 1.175", "H 0.129 -1.870 3.062", "H 1.783 1.352 0.529", "H -1.424 0.775 -3.258", "H 0.415 -0.790 -0.887", "H 3.187 0.868 0.058", "H -1.269 1.403 -1.841", "H 1.585 0.284 -1.137", "H 0.264 0.237 -2.134"], "intermediate 1": ["O -1.748 1.567 -0.125", "Ge -1.598 0.066 0.867", "Cl -3.188 -0.933 -0.418", "Cl -2.720 -0.142 2.742", "O -0.366 -1.174 0.485", "Ge 0.745 -2.082 1.649", "Cl 0.155 1.321 2.123", "O -0.804 1.165 -2.685", "O 2.346 1.257 -0.254", "O 0.930 -0.377 -1.635", "H -1.158 2.251 0.240", "H 2.122 -1.419 1.537", "H 0.725 -3.508 1.082", "H 0.122 -1.977 3.043", "H 1.772 1.336 0.539", "H -1.454 0.717 -3.249", "H 0.407 -0.795 -0.873", "H 3.175 0.870 0.071", "H -1.280 1.375 -1.845", "H 1.569 0.269 -1.153", "H 0.247 0.213 -2.141"], "saddle 2": ["O -0.749 -0.144 2.337", "Ge -1.055 -1.346 1.025", "Cl -1.011 -3.061 2.642", "Cl -3.101 -1.931 0.428", "O -1.087 0.114 -0.197", "Ge -1.858 0.186 -1.884", "Cl 0.611 -2.286 -0.080", "O 1.731 1.103 2.274", "O 2.260 0.715 -2.241", "O 0.821 1.601 -0.166", "H -0.773 -0.596 3.198", "H -1.006 1.250 -2.583", "H -1.710 -1.209 -2.498", "H -3.313 0.616 -1.676", "H -0.141 0.846 -0.150", "H 1.303 1.460 0.698", "H 0.896 0.598 2.412", "H 2.721 -0.116 -2.045", "H 1.610 0.477 -2.922", "H 1.414 1.280 -0.903", "H 2.439 0.443 2.332"], "intermediate 2": ["O -1.502 0.003 -1.193", "Ge -1.156 -1.756 -1.056", "Cl -2.948 -2.273 -2.428", "Cl -1.947 -2.932 0.621", "O 0.349 -1.233 0.090", "Ge 2.118 -0.769 -0.329", "Cl 0.279 -2.783 -2.367", "O -0.295 -0.161 2.324", "O 0.369 2.398 1.835", "O 0.106 2.225 -0.868", "H -2.276 0.165 -1.759", "H 2.050 -0.093 -1.697", "H 2.476 0.169 0.824", "H 2.883 -2.093 -0.320", "H -0.457 1.429 -1.011", "H 0.049 -0.819 0.985", "H -1.247 -0.184 2.511", "H 1.305 2.550 2.035", "H -0.070 0.803 2.207", "H -0.398 2.960 -1.248", "H 0.312 2.392 0.844"], "saddle 3": ["O 0.850 0.969 -1.947", "Ge 2.089 -0.186 -1.491", "Cl 1.812 -2.269 -2.032", "Cl 3.178 0.079 0.363", "O 0.290 -0.797 0.230", "Ge 0.229 -2.333 1.242", "Cl 3.644 0.416 -2.932", "O -2.388 2.128 0.643", "O 0.037 1.512 1.752", "O -1.668 0.335 -1.234", "H -0.087 0.736 -1.702", "H 1.701 -2.671 1.488", "H -0.508 -3.392 0.412", "H -0.521 -1.966 2.531", "H -0.562 -0.625 -0.234", "H -1.528 1.991 1.117", "H -2.373 3.052 0.351", "H 0.005 1.254 2.685", "H 0.212 0.674 1.261", "H -2.065 1.021 -0.634", "H -2.348 0.070 -1.870"], "the products' complex": ["O 1.698 0.257 0.013", "Ge 1.804 0.030 -1.715", "Cl 2.788 -1.819 -2.233", "Cl -0.136 0.019 -2.656", "O -0.015 -1.273 1.113", "Ge 0.051 -3.056 0.696", "Cl 2.955 1.660 -2.514", "O -1.848 2.455 -0.057", "O -2.391 -0.153 0.514", "O 0.764 2.801 0.700", "H 1.014 -0.378 0.461", "H 1.513 -3.429 0.959", "H -0.342 -3.208 -0.782", "H -0.930 -3.777 1.633", "H -0.908 -0.873 0.918", "H 0.845 2.932 1.657", "H -1.881 2.628 -1.010", "H -2.223 0.803 0.307", "H -3.006 -0.146 1.264", "H 1.153 1.915 0.528", "H -0.905 2.615 0.202"]}, "run_times": ["search by a learned potential (OrbMol-v2) plus a model of solvation, 2 runs (11 to 21 atoms): 124 to 1,362 s each on 16 vCPUs (AMD EPYC).", "convergence of saddles, with the descents to their ends, by B3LYP-D4 in C-PCM water, in PySCF, 8 runs (21 atoms): 295 to 1,042 s each on 8 vCPUs (AMD EPYC, Intel Xeon).", "relaxation of the lowest candidates by B3LYP-D4 in C-PCM water, in PySCF, 4 runs (21 atoms): 412 to 466 s each on 8 vCPUs (AMD EPYC, Intel Xeon).", "vibrations by B3LYP-D4 in C-PCM water, in PySCF, 8 runs (10 to 21 atoms): 121 to 904 s each on 16 vCPUs (AMD EPYC, Intel Xeon).", "def2-TZVPD single points in PySCF, in four functionals in SMD water, and in ωB97M-V also in C-PCM and a vacuum, 17 runs (2 to 21 atoms): 9 to 1,066 s each on 4 vCPUs (AMD EPYC, Intel Xeon).", "search by a learned potential (OrbMol-v2) plus a model of solvation, 4 runs (2 to 10 atoms): 9 to 208 s each on 4 vCPUs (AMD EPYC).", "relaxation of the lowest candidates by B3LYP-D4 in C-PCM water, in PySCF, 5 runs (2 to 11 atoms): 16 to 324 s each on 4 vCPUs (AMD EPYC).", "vibrations by B3LYP-D4 in C-PCM water, in PySCF, 4 runs (2 to 11 atoms): 7 to 170 s each on 4 vCPUs (AMD EPYC)."]}